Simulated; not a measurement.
{"formula": "TlSrSeI", "space_group": "R3m", "property": "band gap", "method": {"name": "HSE06, without phonons or spin–orbit coupling, but for the values that name the coupling", "program": "dft", "known_error": "In our tests on ten halides of Tl or Pb, HSE06 without spin–orbit coupling missed the measured gap by 0.3 eV on average, either way."}, "notes": ["The change that spin–orbit coupling makes to the gap is from HSE06 made self-consistent with it.", "In our tests on five halides of Tl or Pb, HSE06's gap with the coupling was 0.4 to 1.0 eV narrower than the measured one.", "Coordinates of k are in the reciprocal axes of the conventional cell."], "structure": {"cell": {"a": 4.498, "c": 24.977}, "sites": [["Tl", "3a", 0, 0, 0], ["Sr", "3a", 0, 0, 0.1963], ["Se", "3a", 0, 0, 0.5935], ["I", "3a", 0, 0, 0.7792]], "relaxed_in": "r²SCAN+rVV10", "starting_structure": "a calculated one from the Alexandria database"}, "values": {"band_gap_eV": 3.11, "gap_type": "direct", "valence_top_at": "zone-boundary point k = (0, 0, 1.5)", "conduction_bottom_at": "zone-boundary point k = (0, 0, 1.5)", "least_direct_gap_eV": 3.11, "band_gap_with_spin_orbit_eV": 2.88, "least_direct_gap_with_spin_orbit_eV": 2.88}, "ground_state": {"method": "r²SCAN+rVV10", "program": "dft", "energy_above_hull_meV_per_atom": 66, "band_gap_eV": 2.74, "band_gap_with_spin_orbit_eV": 2.51, "magnetic_order": "none"}, "run_times": {"this_property": ["HSE06 single point with band energies, 2 runs (4 atoms): 10 s (32 k-points, bands at 2 k-points) and 24 s (64 k-points, bands at 3 k-points) on 16 vCPUs (Intel Xeon).", "HSE06+SOC single point with band energies (4 atoms, 32 k-points, bands at 2 k-points): 90 s on 16 vCPUs (Intel Xeon).", "Together these used 33 vCPU-minutes."]}}